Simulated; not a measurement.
{"formula": "AuTeCl8", "space_group": "P-1", "property": "relaxed structure and formation energy", "method": {"name": "r²SCAN+rVV10", "program": "dft", "known_error": "On crystals of molecules or chains in our tests, it missed measured formation enthalpies by 0.07 eV per atom and volumes by 3% on average. Its competing phases and elements may have used any of our builds. Put on one zero, their energies agreed within 0.13 meV per atom in nine of ten, but about one magnetic run in fifty ended in another state."}, "notes": ["A learned potential took the relaxation's first steps, and DFT finished it. No distortion of lower symmetry was looked for, except any that an order of spins or orbitals brings, so the crystal may be unstable against one.", "The values with spin–orbit coupling rest on a further run, with no atom moved. All the others leave it out.", "The hull is built from a list of measured and predicted phases of these elements, in the same method. Most of those were relaxed by a learned potential and then loosely by DFT, which in a few left the potential's cell as it was.", "In our tests the cohesive energies of 22 transition metals missed by 0.4 eV per atom on average, and a compound carries its elements' errors in proportion.", "The cohesive energy is relative to free atoms, and not to free molecules.", "A label such as Cl1 counts that element's sites, in the structure's order.", "The formation energy is relative to fcc Au, trigonal Te and Cl₂ molecules.", "Our list of phases has no other structure of this formula, so none was compared."], "caution": "Some of these results are doubtful; see the notes after them.", "values": {"formation_energy_eV_per_atom": -0.613, "energy_above_hull_meV_per_atom": 5, "cohesive_energy_eV_per_atom": 2.29, "band_gap_eV": 1.64, "gap_is_direct": false, "least_direct_gap_eV": 1.65, "density_g_per_cm3": 3.63, "volume_Å3_per_atom": 27.82, "magnetic_order": "none", "formation_energy_with_spin_orbit_eV_per_atom": -0.614, "band_gap_with_spin_orbit_eV": 1.67, "least_direct_gap_with_spin_orbit_eV": 1.67, "dimensions_of_bonding": 0, "is_polar": false, "nearest_neighbours_Å": {"Cl–Cl": 2.02, "Au–Cl": 2.28, "Te–Cl": 2.33}, "neighbours": {"Au": "4 Cl (1 at 2.28, 2 at 2.31 and 1 at 2.32 Å) [AuCl₄ square]", "Te": "3 Cl (2 at 2.33 and 1 at 2.34 Å) [TeCl₃ trigonal pyramid]", "Cl1, Cl3, Cl4 and Cl5": "1 Au at 2.28 to 2.32 Å", "Cl2": "1 Cl at 2.02 Å", "Cl6, Cl7 and Cl8": "1 Te at 2.33 to 2.34 Å"}, "shortest_distances_of_other_pairs_Å": {"Au–Au": 3.9}, "lowest_mixture_of_other_formulas": [{"formula": "AuTeCl7", "space_group": "P-1", "share_of_atoms": 0.9, "formation_energy_eV_per_atom": -0.664, "structure_is_from": "the Materials Project"}, {"formula": "Cl2", "space_group": "Cmce", "share_of_atoms": 0.1, "formation_energy_eV_per_atom": -0.207, "structure_is_from": "the Materials Project"}], "energy_above_that_mixture_meV_per_atom": 5}, "structure": {"cell": {"a": 7.444, "b": 8.474, "c": 9.324, "alpha": 86.26, "beta": 72.26, "gamma": 83.6}, "sites": [["Au", "2i", -0.0013, 0.391, 0.1911], ["Te", "2i", 0.3895, 0.2398, 0.7748], ["Cl", "2i", 0.0765, 0.3884, 0.662], ["Cl", "2i", 0.0804, 0.0827, 0.4364], ["Cl", "2i", 0.0748, 0.1678, 0.0467], ["Cl", "2i", 0.2909, 0.577, 0.857], ["Cl", "2i", 0.2821, 0.3496, 0.2407], ["Cl", "2i", 0.3675, 0.9831, 0.7088], ["Cl", "2i", 0.3733, 0.8261, 0.1101], ["Cl", "2i", 0.3977, 0.6908, 0.4561]], "relaxed_in": "r²SCAN+rVV10", "before_relaxation": {"source": "a guess, made by putting other elements into another crystal's structure, and relaxing or resizing it with learned potentials", "space_group": "P-1", "cell": {"a": 7.665, "b": 8.685, "c": 9.847, "alpha": 87.83, "beta": 71.75, "gamma": 83.15}, "sites": [["Au", "2i", 0.0109, 0.3817, 0.1884], ["Te", "2i", 0.371, 0.243, 0.7772], ["Cl", "2i", 0.0625, 0.3982, 0.673], ["Cl", "2i", 0.0729, 0.0823, 0.4391], ["Cl", "2i", 0.0926, 0.1596, 0.0499], ["Cl", "2i", 0.2601, 0.5739, 0.8729], ["Cl", "2i", 0.2756, 0.3324, 0.2497], ["Cl", "2i", 0.3758, 0.9864, 0.7082], ["Cl", "2i", 0.4007, 0.8003, 0.1106], ["Cl", "2i", 0.4241, 0.6854, 0.4399]]}}, "notes_on_the_results": {"notes": ["The strongest bonds, judged by their lengths, form separate AuCl₄, TeCl₃ and Cl₂ groups, and the shortest contact between those is Te–Cl at 2.96 Å.", "No moments survive from a start with parallel spins.", "The band gap is indirect, from the zone-boundary point k = (0.5, 0.5, 0.5) to the zone-boundary point k = (0, 0.5, 0). The least direct gap lies at the zone-boundary point k = (0, 0.5, 0). Here k is in the reciprocal axes of the conventional cell.", "In our tests on crystals of molecules, so narrow a gap in r²SCAN+rVV10 was typically 25 to 40% narrower than HSE06's."]}, "run_times": {"relaxation_and_ground_state": ["The learned potential PET-MAD, first guess at the structure, which DFT may not use (20 atoms): 17 s on 4 vCPUs (AMD EPYC).", "r²SCAN+rVV10 single point (20 atoms, 18 k-points, spin-polarised): 7 s on 16 vCPUs (AMD EPYC).", "r²SCAN+rVV10 single point (20 atoms, 12 k-points): 29 s on 4 vCPUs (Intel Xeon).", "r²SCAN+rVV10 relaxation, 2 runs (20 atoms): 24 s (18 k-points, 10 steps) and 28 s (72 k-points, 2 steps) on 16 vCPUs (Intel Xeon).", "r²SCAN+rVV10 single point with band energies, 2 runs (20 atoms, 3×3×3 k-mesh): 23 s (bands at 36 k-points) and 28 s (bands at 87 k-points) on 16 vCPUs (Intel Xeon).", "r²SCAN+rVV10+SOC single point with band energies (20 atoms, 12 k-points, bands at 11 k-points): 22 s on 16 vCPUs (Intel Xeon).", "Together these used 38 vCPU-minutes."]}}